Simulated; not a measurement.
{"formula": "AuSc6Se3S2", "space_group": "C2/m", "property": "Mössbauer parameters", "of": {"nucleus": "197Au"}, "method": {"name": "r²SCAN", "program": "dft", "known_error": "Those of linear gold(I) were 11 to 38% too small, and those of square-planar gold(III) up to 1.9 mm/s off, most of all where the measured one is near zero."}, "notes": ["Spin–orbit coupling is left out, which can move the gradients at and beside Au. In our tests it moved some heavy elements' by next to nothing, and Bi's in Bi₂Se₃ by over half.", "The line was fitted to shifts from −1.47 to +2.45 mm/s, so one outside that range may be further off."], "values": {"sites": {"Au": {"isomer_shift_mm_per_s": null, "quadrupole_splitting_mm_per_s": 0.43, "Vzz_1e21_V_per_m2": 3.89, "asymmetry": 0.45, "Vzz_axis": "along c"}}}, "structure": {"cell": {"a": 6.618, "b": 11.452, "c": 6.626, "beta": 109.33}, "sites": [["Au", "2a", 0, 0, 0], ["Sc", "4i", 0.261, 0, 0.7644], ["Sc", "8j", 0.2516, 0.33, 0.7629], ["Se", "2d", 0, 0.5, 0.5], ["Se", "4h", 0, 0.1664, 0.5], ["S", "4g", 0, 0.3338, 0]], "relaxed_in": "r²SCAN", "starting_structure": "a calculated one from the Alexandria database"}, "ground_state": {"method": "r²SCAN", "program": "dft", "energy_above_hull_meV_per_atom": 46, "magnetic_order": "none"}, "notes_on_the_results": {"notes": ["The parameters are for atoms at rest. Velocities are for the γ ray of 77.3 keV. The splitting has the sign of eQVzz, for the ground level's tabulated quadrupole moment Q of +547 mb (Stone, IAEA, INDC(NDS)-0833, 2021).", "At Au the isomer shift comes out as +8.58 mm/s.", "At Au, a coarser mesh of k-points changes the quadrupole splitting by 0.05 mm/s.", "By Löwdin's projections in the DFT code, Au's d orbitals hold 9.52 electrons, and dxy + dx²−y² − (dxz + dyz)/2 − dz² is −0.01, with z along the axis of Vzz. These counts move charge from anions to cations, so they compare only between sites with like neighbours, and to about 0.03 electron. A positive imbalance makes Vzz more positive, but uneven p orbitals, which aren't counted, often outweigh it.", "The isomer shift is against a source in Pt, from the density at the nucleus by a straight line that is fitted to the measured shifts of 12 sites. It misses those by nearly a fifth of their range, so the shift isn't given as a value."]}, "run_times": {"this_property": ["r²SCAN single point with electric field gradients (12 atoms, 768 k-points): 3.3 min on 4 vCPUs (Intel Xeon).", "r²SCAN single point with electric field gradients on a coarser k-mesh as a check (12 atoms, 448 k-points): 1.8 min on 4 vCPUs (Intel Xeon).", "r²SCAN single point (12 atoms, 448 k-points): 28 s on 16 vCPUs (AMD EPYC).", "Together these used 28 vCPU-minutes."]}}